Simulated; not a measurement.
{"formula": "Sc3GaC", "space_group": "Pm-3m", "property": "Seebeck coefficient against doping and temperature", "of": {"carriers": "electrons"}, "method": {"name": "Boltzmann equation at a constant relaxation time, on HSE06's bands with spin–orbit coupling, as our own script fitted them to its levels and r²SCAN's", "program": "The DFT code and BoltzTraP2 26.3.1", "known_error": "In our tests on five undoped semimetals at 300 K, it had the wrong sign in two, and missed the measured coefficients by 8 to 79 μV/K, while it gave another, Fe₂VAl, a false gap of about 1 eV. In later tests with the DFT code on ScAs and WSi₂, whose bands overlap by over 1 eV, it had the right signs, and missed their small coefficients by up to 7 μV/K. Our only test on a doped crystal whose bands overlap by over 0.1 eV in r²SCAN was Cu₃SbSe₄, which is really a semiconductor, and there it missed measured coefficients by up to 370 μV/K."}, "notes": ["BoltzTraP2 interpolated the bands from 141 k-points that symmetry leaves distinct, and misses further points near the edges by about 2 meV.", "Each mass is that of one parabolic band with as many electrons and the same conductivity or Seebeck coefficient. Those are of the electrons alone, and count the undoped crystal's own among them.", "While one sign of carrier conducts, the coefficient depends on how the relaxation time changes with energy, and not on its length. The second set of values has scattering in proportion to the density of states, which in doped crystals missed measurements by more, nearly always falling short, and sometimes had the wrong sign. Among undoped semimetals it had the measured sign in CoSi, NbP, NbAs, TaAs and ScAs, but on r²SCAN's bands not in Fe₂VAl.", "Doping only moves the Fermi level in the static crystal's bands, which is crude at 10²¹ per cm³. Phonon drag and polarons are left out, and whether the crystal can be so doped or so heated isn't calculated."], "caution": "Some of these results are doubtful; see the notes after them.", "structure": {"cell": {"a": 4.467}, "sites": [["Sc", "3c", 0, 0.5, 0.5], ["Ga", "1a", 0, 0, 0], ["C", "1b", 0.5, 0.5, 0.5]], "relaxed_in": "r²SCAN", "starting_structure": "a calculated one from the Materials Project"}, "values": {"net_doping_per_cm3": [1e+18, 1e+19, 1e+20, 1e+21], "seebeck_coefficient_microvolt_per_K": {"300 K": [-32, -33, -39, -35], "600 K": [-26, -29, -45, -62], "900 K": [-11, -13, -33, -83]}, "seebeck_coefficient_with_scattering_by_density_of_states_microvolt_per_K": {"300 K": [24, 24, 17, -10], "600 K": [25, 25, 23, -13], "900 K": [17, 18, 18, -10]}, "conductivity_over_relaxation_time_1e18_per_ohm_m_s": {"300 K": [13, 13, 15, 35], "600 K": [15, 15, 16, 36], "900 K": [19, 19, 19, 36]}, "undoped_seebeck_coefficient_microvolt_per_K": {"300 K": -32, "600 K": -26, "900 K": -11}, "undoped_seebeck_coefficient_with_scattering_by_density_of_states_microvolt_per_K": {"300 K": 24, "600 K": 25, "900 K": 17}, "undoped_conductivity_over_relaxation_time_1e18_per_ohm_m_s": {"300 K": 13, "600 K": 15, "900 K": 19}, "undoped_carriers_of_each_sign_per_cm3": {"300 K": 8.1e+19, "600 K": 1.2e+20, "900 K": 1.9e+20}, "fermi_level_above_the_conduction_band_bottom_eV": {"300 K": [0.11, 0.11, 0.14, 0.32], "600 K": [0.09, 0.09, 0.12, 0.31], "900 K": [0.08, 0.08, 0.11, 0.29]}, "conductivity_mass_in_electron_masses": {"300 K": [0.31, 0.31, 0.37, 0.8], "600 K": [0.43, 0.43, 0.47, 0.8], "900 K": [0.57, 0.57, 0.59, 0.83]}, "seebeck_mass_in_electron_masses": {"300 K": [0.73, 0.74, 0.81, 1.2], "600 K": [0.81, 0.81, 0.84, 1.1], "900 K": [0.93, 0.93, 0.95, 1.2]}, "highest_power_factor_over_relaxation_time_1e10_W_per_m_K2_s": {"300 K": 4.3, "600 K": 14, "900 K": 25}, "doping_at_that_power_factor_per_cm3": {"300 K": 1e+21, "600 K": 1e+21, "900 K": 1e+21}, "seebeck_coefficient_at_that_power_factor_microvolt_per_K": {"300 K": -35, "600 K": -62, "900 K": -83}, "overlap_of_these_bands_eV": 0.25}, "ground_state": {"method": "r²SCAN", "program": "dft", "energy_above_hull_meV_per_atom": 0, "magnetic_order": "none"}, "notes_on_the_results": {"notes": ["The bands are r²SCAN's, corrected by a fit to HSE06's own levels at 44 k-points. Near the edges the fit misses a point that is left out of it by about 3 meV, on average.", "The bands have an overlap of 0.25 eV, against an overlap of 0.15 eV in r²SCAN with spin–orbit coupling. A narrow gap or an overlap can change much with the method, and these results with it.", "Within 0.3 eV of their bottom, the conduction bands have minima at a point near k = (0.15, 0, 0) (6 valleys). Here k is in the reciprocal axes of the conventional cell. Valleys with a barrier of under 15 meV between them count as one.", "If the real crystal has a gap, even HSE06 may leave it too narrow or closed, since the structure was relaxed without one, which can move the bonds that set it.", "The undoped crystal's own electrons and holes change the coefficient by 10 μV/K or more up to 10²⁰ per cm³ at 300 K, up to 10²⁰ at 600 K and up to 10²¹ at 900 K, and the second set's often at heavier doping and lower temperature too. Those values hang on the overlap, and on giving electrons and holes the same relaxation time.", "The undoped values hang on the overlap, and the coefficient above all on the assumption that electrons and holes have the same relaxation time. At 300, 600 and 900 K the two sets disagree even in its sign, so the bands alone don't settle it.", "The highest power factor is sought among the dopings of 10¹⁷ to 10²¹ per cm³ that give the coefficient the carriers' own sign, and leave the Fermi level within 0.5 eV of the overlap. At 300, 600 and 900 K it is still rising at one of those limits. At 300, 600 and 900 K its coefficient is under 100 μV/K in size, so the carriers' own conduction of heat would leave a poor thermoelectric.", "The remaining notes are on the crystal's structure and ground state.", "The ground state's bands, in r²SCAN, touch or overlap only slightly, and that functional can close a real gap."]}, "run_times": {"this_property": ["r²SCAN+SOC single point with band energies, 5 runs (5 atoms, 9×9×9 k-mesh): from 10 s (bands at 11 k-points) to 16 s (bands at 28 k-points) on 4 vCPUs (AMD EPYC), summing to 66 s.", "r²SCAN+SOC single point with band energies, 2 runs (5 atoms, 9×9×9 k-mesh): 8 s (bands at 50 k-points) and 10 s (bands at 40 k-points) on 16 vCPUs (AMD EPYC).", "Gaussian-process model of a hybrid's correction to the bands, 3 runs: 1 to 2 s each on 4 vCPUs (AMD EPYC), summing to 4 s.", "HSE06+SOC single point with band energies, 2 runs (5 atoms, 5×5×5 k-mesh, light settings): 5.3 min (bands at 15 k-points) and 6.6 min (bands at 19 k-points) on 16 vCPUs (AMD EPYC).", "BoltzTraP2, band interpolation and Boltzmann transport (5 atoms, 5 bands, 141 irreducible k-points): 9 s on 4 vCPUs (AMD EPYC).", "BoltzTraP2, band interpolation and search for valleys (5 atoms, 5 bands, 141 irreducible k-points): 9 s on 4 vCPUs (AMD EPYC).", "Together these used 3.3 vCPU-hours."]}}